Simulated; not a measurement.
{"formula": "Sc(HPO4)(H2PO4)·H2O", "space_group": "P2_1/c", "property": "band gap", "method": {"name": "HSE06, without phonons or spin–orbit coupling, but for the values that name the coupling", "program": "dft"}, "caution": "The crystal's structure or ground state is in some doubt; see the notes after the results.", "structure": {"cell": {"a": 5.343, "b": 8.965, "c": 14.812, "beta": 96.15}, "sites": [["Sc", "4e", 0.238, 0.0251, 0.3456], ["H", "4e", 0.1423, 0.4924, 0.3575], ["H", "4e", 0.2461, 0.1894, 0.9385], ["H", "4e", 0.2401, 0.7085, 0.0441], ["H", "4e", 0.3445, 0.1892, 0.177], ["H", "4e", 0.4205, 0.4992, 0.4016], ["P", "4e", 0.2254, 0.1634, 0.5627], ["P", "4e", 0.2827, 0.7574, 0.6914], ["O", "4e", 0.0432, 0.6169, 0.9269], ["O", "4e", 0.0881, 0.6251, 0.2082], ["O", "4e", 0.2538, 0.0363, 0.9104], ["O", "4e", 0.2372, 0.6122, 0.7396], ["O", "4e", 0.2444, 0.1978, 0.4588], ["O", "4e", 0.2598, 0.7106, 0.5879], ["O", "4e", 0.2923, 0.1833, 0.1096], ["O", "4e", 0.4176, 0.0455, 0.5918], ["O", "4e", 0.4482, 0.186, 0.2812]], "relaxed_in": "r²SCAN", "starting_structure": "a measured one from the Crystallography Open Database"}, "values": {"band_gap_eV": 6.99, "gap_type": "direct", "valence_top_at": "Γ", "conduction_bottom_at": "Γ", "least_direct_gap_eV": 6.99, "band_gap_with_spin_orbit_eV": 6.99}, "ground_state": {"method": "r²SCAN", "program": "dft", "energy_above_hull_meV_per_atom": 14, "band_gap_eV": 5.48, "magnetic_order": "none"}, "notes_on_the_results": {"notes": ["Spin–orbit coupling doesn't change the gap in r²SCAN on this structure, and so is taken not to change HSE06's.", "The remaining notes are on the crystal's structure and ground state.", "The crystal's relaxation moved far from the starting structure."], "on_the_method": {"known_error": "In our tests on 19 crystals other than halides to which it gave over 6 eV, HSE06 missed the measured gap, mostly an edge of absorption, by 0.65 eV on average, and was usually too narrow."}}, "run_times": {"this_property": ["HSE06 single point with band energies (68 atoms, 18 k-points, bands at 6 k-points): 50 s on 32 vCPUs (AMD EPYC).", "r²SCAN+SOC single point with band energies (68 atoms, 16 k-points, with a search for the band edges over many further k-points): 47 s on 16 vCPUs (AMD EPYC).", "Together these used 39 vCPU-minutes.", "Of these, the runs added for a study of the band edges with spin–orbit coupling (methods run: r²SCAN+SOC) used 13 vCPU-minutes.", "A calculation may also rest on runs that weren't added for it."]}}